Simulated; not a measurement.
{"material": "β-Al₀.₇₅Ga₁.₂₅O₃/β-Al₀.₇₅In₀.₅Ga₀.₇₅O₃ on β-Ga₂O₃(010)", "family": "junctions of β-Ga₂O₃'s alloys", "design": {"substrate": "beta-Ga2O3", "face": "010", "first": "beta-Al0.75Ga1.25O3", "second": "beta-Al0.75In0.5Ga0.75O3"}, "junction": "β-Al₀.₇₅Ga₁.₂₅O₃/β-Al₀.₇₅In₀.₅Ga₀.₇₅O₃ on β-Ga₂O₃(010)", "structure": "β-gallia", "substrate": "β-Ga₂O₃", "face": "(010)", "method": {"program": "dft", "version": "0.2.0 for most permittivities and relaxations of superlattices", "settings": "PAW at 520 eV. Each layer is relaxed in r²SCAN as a strained bulk crystal. Its band edges are those of a dielectric-dependent hybrid, which is PBE0 with its share of exact exchange set once to the inverse of the layer's electronic permittivity in r²SCAN. r²SCAN adds the shifts from a finer k-mesh and from spin–orbit coupling. The potentials at the atoms of an r²SCAN superlattice line up the two layers, whose middles are held while the interfaces relax, and the barriers are the mean of its two interfaces'."}, "check_against_measurements": {"summary": "The barrier for electrons was compared with 10 measured junctions of β-(Al,Ga)₂O₃ on β-Ga₂O₃ (Bhuiyan et al., 2020, 2021 and 2023; Wakabayashi et al., 2018), each a valence offset from photoemission plus measured gaps, with up to 52% Al, which was rounded to eighths. Its mean error was 0.07 eV in a value and 0.12 eV in a change between two junctions, but nine of the ten come from one laboratory and are uncertain by 0.15 to 0.2 eV, and four are on (100), which isn't offered here since its calculated value depends by up to 0.2 eV on where the alloy's cell is cut. The barrier for holes, on which the type of alignment rests, failed its check, and the face's effect, alloys with In or more Al, other substrates and the gaps are unchecked.", "properties": {"barrier for electrons": {"bar": "met", "least_change_taken_as_resolved": "0.2 eV"}}, "failed": {"barrier for holes": "an error in a change of 0.133 eV, against a bar of 0.06 and 0.125 for predicting no change"}}, "warnings": "An alloy is one small ordered cell, the interfaces are undoped, and the atoms don't vibrate. Whether a layer could be grown, or would relax its strain, separate or take another structure, is untested.", "definitions": "The barrier for electrons is the second layer's conduction edge less the first's, and that for holes is the first's valence edge less the second's. Of the four methods, the last is the result, and the only one that the check against measurements speaks of. The substrate only sets the lattice in the plane. Strain is positive under tension, against a lattice that in an alloy is interpolated linearly between calculated ones.", "barriers_from_the_first_layer_into_the_second_eV": {"r²SCAN": {"electrons": -0.719, "holes": 0.049}, "HSE06": {"electrons": -0.759, "holes": 0.009}, "dielectric-dependent hybrid": {"electrons": -0.791, "holes": -0.032}, "that hybrid with spin–orbit coupling": {"electrons": -0.791, "holes": -0.031}}, "calculated_alignment": "between straddling and staggered, as one barrier is under 0.1 eV", "layers": [{"material": "β-Al₀.₇₅Ga₁.₂₅O₃", "is_an_ordered_model_of_an_alloy": true, "strains_along_the_cell_vectors_in_the_plane_percent": [1.24, 1.39], "principal_strains_in_the_plane_percent": [1.22, 1.45], "strain_along_the_growth_percent": -1.25, "mean_bonds_A": {"Al–O": 1.943, "Ga–O": 1.996, "Ga–O in tetrahedra": 1.851}, "electronic_permittivity_r2scan": 3.47, "share_of_exact_exchange": 0.288, "orbitals_of_the_edges_r2scan": {"valence": {"O 2p": 0.985, "Ga 4p": 0.005}, "conduction": {"O 2s": 0.302, "O 2p": 0.054, "Al 3s": 0.13, "Ga 4s": 0.495, "Ga 4p": 0.018}}, "gap_eV": {"r²SCAN": 3.505, "HSE06": 4.651, "dielectric-dependent hybrid": 5.781, "that hybrid with spin–orbit coupling": 5.781}, "structure_before_relaxing_A": {"symbols": ["O", "O", "O", "O", "O", "O", "O", "O", "O", "O", "O", "O", "Al", "Al", "Al", "Ga", "Ga", "Ga", "Ga", "Ga"], "cell": [[5.809, 0.0, 0.0], [-2.925066, 11.899769, 0.0], [0.0, 0.0, 2.967325]], "positions": [[0.156354, 1.963462, 0.0], [2.764431, 2.05866, 0.0], [0.04208, 5.902285, 0.0], [2.841854, 5.997484, 0.0], [0.119503, 9.841109, 0.0], [2.72758, 9.936307, 0.0], [4.304387, 0.047599, 1.483662], [1.582036, 3.891225, 1.483662], [4.190113, 3.986423, 1.483662], [-1.306179, 7.913346, 1.483662], [1.301898, 8.008545, 1.483662], [-1.420453, 11.85217, 1.483662], [2.990452, 4.045922, 0.0], [-0.106518, 7.853848, 0.0], [1.356015, 1.903963, 1.483662], [1.527919, 9.995806, 1.483662], [4.354899, 1.070979, 0.0], [-1.470965, 10.82879, 0.0], [-0.008432, 4.878905, 1.483662], [2.892366, 7.020864, 1.483662]]}, "structure_after_relaxing_A": {"symbols": ["O", "O", "O", "O", "O", "O", "O", "O", "O", "O", "O", "O", "Al", "Al", "Al", "Ga", "Ga", "Ga", "Ga", "Ga"], "cell": [[5.809, 0.0, 0.0], [-2.925066, 11.899769, 0.0], [0.0, 0.0, 2.95376]], "positions": [[0.21836, 1.962715, 0.0], [2.754704, 2.111545, -0.0], [0.033759, 5.935364, -0.0], [2.833933, 5.91884, 0.0], [0.085036, 9.783703, 0.0], [2.744145, 9.946777, -0.0], [4.305986, 0.058262, 1.47688], [1.589529, 3.864084, 1.47688], [4.138182, 4.002829, 1.47688], [-1.268801, 7.844284, 1.47688], [1.271935, 7.977441, 1.47688], [-1.406892, 11.941722, 1.47688], [2.953981, 4.054633, -0.0], [-0.094406, 7.811038, 0.0], [1.396392, 1.922382, 1.47688], [1.501408, 10.006443, 1.47688], [4.375224, 1.144055, -0.0], [-1.46109, 10.853336, -0.0], [-0.026263, 4.848927, 1.47688], [2.89422, 7.009311, 1.47688]]}}, {"material": "β-Al₀.₇₅In₀.₅Ga₀.₇₅O₃", "is_an_ordered_model_of_an_alloy": true, "strains_along_the_cell_vectors_in_the_plane_percent": [-0.58, -1.57], "principal_strains_in_the_plane_percent": [-2.19, -0.32], "strain_along_the_growth_percent": 1.06, "mean_bonds_A": {"In–O": 2.129, "Al–O": 1.969, "Al–O in tetrahedra": 1.795, "Ga–O in tetrahedra": 1.834}, "electronic_permittivity_r2scan": 3.53, "share_of_exact_exchange": 0.284, "orbitals_of_the_edges_r2scan": {"valence": {"O 2p": 0.988, "Ga 3d": 0.006}, "conduction": {"O 2s": 0.274, "O 2p": 0.111, "In 5s": 0.217, "In 5p": 0.017, "Al 3s": 0.091, "Al 3p": 0.006, "Ga 4s": 0.274, "Ga 4p": 0.01}}, "gap_eV": {"r²SCAN": 2.834, "HSE06": 3.902, "dielectric-dependent hybrid": 4.958, "that hybrid with spin–orbit coupling": 4.96}, "structure_before_relaxing_A": {"symbols": ["O", "O", "O", "O", "O", "O", "O", "O", "O", "O", "O", "O", "In", "In", "Al", "Al", "Al", "Ga", "Ga", "Ga"], "cell": [[5.809, 0.0, 0.0], [-2.925066, 11.899769, 0.0], [0.0, 0.0, 3.107559]], "positions": [[0.156354, 1.963462, 0.0], [2.764431, 2.05866, 0.0], [0.04208, 5.902285, 0.0], [2.841854, 5.997484, 0.0], [0.119503, 9.841109, 0.0], [2.72758, 9.936307, 0.0], [4.304387, 0.047599, 1.553779], [1.582036, 3.891225, 1.553779], [4.190113, 3.986423, 1.553779], [-1.306179, 7.913346, 1.553779], [1.301898, 8.008545, 1.553779], [-1.420453, 11.85217, 1.553779], [2.990452, 4.045922, 0.0], [-0.106518, 7.853848, 0.0], [1.356015, 1.903963, 1.553779], [1.527919, 9.995806, 1.553779], [4.354899, 1.070979, 0.0], [-1.470965, 10.82879, 0.0], [-0.008432, 4.878905, 1.553779], [2.892366, 7.020864, 1.553779]]}, "structure_after_relaxing_A": {"symbols": ["O", "O", "O", "O", "O", "O", "O", "O", "O", "O", "O", "O", "In", "In", "Al", "Al", "Al", "Ga", "Ga", "Ga"], "cell": [[5.809, 0.0, 0.0], [-2.925066, 11.899769, 0.0], [0.0, 0.0, 3.116755]], "positions": [[0.145768, 1.763473, 0.0], [2.730091, 1.828496, 0.0], [0.08086, 5.777494, -0.0], [2.831987, 6.11677, 0.0], [0.20731, 10.056605, -0.0], [2.676841, 10.110533, 0.0], [4.335974, 0.114774, 1.558378], [1.464657, 3.661762, 1.558378], [4.296763, 3.858793, 1.558378], [-1.407776, 8.064167, 1.558378], [1.417323, 8.223108, 1.558378], [-1.449394, 11.843774, 1.558378], [2.943137, 3.968945, 0.0], [-0.047449, 7.909539, -0.0], [1.278497, 1.741991, 1.558378], [1.56791, 10.180794, 1.558378], [4.339036, 0.994394, 0.0], [-1.466101, 10.881719, -0.0], [0.01287, 4.787979, 1.558378], [2.881037, 7.112582, 1.558378]]}}], "superlattice": {"thicknesses_A": {"β-Al₀.₇₅Ga₁.₂₅O₃": 10.3, "β-Al₀.₇₅In₀.₅Ga₀.₇₅O₃": 10.9}, "atoms_held": [2, 5, 9, 12, 16, 19, 22, 25, 29, 32, 36, 39, 44, 47, 50, 53, 58, 61, 64, 67, 71, 74, 78, 81, 85, 88, 93, 96, 100, 103, 107, 110, 113, 116, 121, 124, 127, 130, 135, 138], "structure_before_relaxing_A": {"symbols": ["O", "O", "O", "O", "O", "O", "O", "O", "O", "O", "O", "O", "O", "O", "O", "O", "O", "O", "O", "O", "O", "O", "O", "O", "O", "O", "O", "O", "O", "O", "O", "O", "O", "O", "O", "O", "O", "O", "O", "O", "O", "O", "Al", "Al", "Al", "Al", "Al", "Al", "Al", "Al", "Al", "Al", "Ga", "Ga", "Ga", "Ga", "Ga", "Ga", "Ga", "Ga", "Ga", "Ga", "Ga", "Ga", "Ga", "Ga", "Ga", "Ga", "Ga", "Ga", "O", "O", "O", "O", "O", "O", "O", "O", "O", "O", "O", "O", "O", "O", "O", "O", "O", "O", "O", "O", "O", "O", "O", "O", "O", "O", "O", "O", "O", "O", "O", "O", "O", "O", "O", "O", "O", "O", "O", "O", "O", "O", "In", "In", "In", "In", "In", "In", "In", "Al", "Al", "Al", "Al", "Al", "Al", "Al", "Al", "Al", "Al", "Ga", "Ga", "Ga", "Ga", "Ga", "Ga", "Ga", "Ga", "Ga", "Ga", "Ga"], "cell": [[5.809, 0.0, 0.0], [-2.925066, 11.899769, 0.0], [0.0, 0.0, 21.246802]], "positions": [[0.21836, 1.962715, 0.0], [0.21836, 1.962715, 2.95376], [0.21836, 1.962715, 5.90752], [0.21836, 1.962715, 8.86128], [2.754704, 2.111545, 2.95376], [2.754704, 2.111545, 5.90752], [2.754704, 2.111545, 8.86128], [0.033759, 5.935364, 0.0], [0.033759, 5.935364, 2.95376], [0.033759, 5.935364, 5.90752], [0.033759, 5.935364, 8.86128], [2.833933, 5.91884, 2.95376], [2.833933, 5.91884, 5.90752], [2.833933, 5.91884, 8.86128], [0.085036, 9.783703, 0.0], [0.085036, 9.783703, 2.95376], [0.085036, 9.783703, 5.90752], [0.085036, 9.783703, 8.86128], [2.744145, 9.946777, 2.95376], [2.744145, 9.946777, 5.90752], [2.744145, 9.946777, 8.86128], [4.305986, 0.058262, 1.47688], [4.305986, 0.058262, 4.43064], [4.305986, 0.058262, 7.3844], [1.589529, 3.864084, 1.47688], [1.589529, 3.864084, 4.43064], [1.589529, 3.864084, 7.3844], [1.589529, 3.864084, 10.33816], [4.138182, 4.002829, 1.47688], [4.138182, 4.002829, 4.43064], [4.138182, 4.002829, 7.3844], [-1.268801, 7.844284, 1.47688], [-1.268801, 7.844284, 4.43064], [-1.268801, 7.844284, 7.3844], [-1.268801, 7.844284, 10.33816], [1.271935, 7.977441, 1.47688], [1.271935, 7.977441, 4.43064], [1.271935, 7.977441, 7.3844], [1.518174, 0.041953, 1.47688], [1.518174, 0.041953, 4.43064], [1.518174, 0.041953, 7.3844], [1.518174, 0.041953, 10.33816], [2.953981, 4.054633, 0.0], [2.953981, 4.054633, 2.95376], [2.953981, 4.054633, 5.90752], [2.953981, 4.054633, 8.86128], [-0.094406, 7.811038, 2.95376], [-0.094406, 7.811038, 5.90752], [-0.094406, 7.811038, 8.86128], [1.396392, 1.922382, 1.47688], [1.396392, 1.922382, 4.43064], [1.396392, 1.922382, 7.3844], [1.501408, 10.006443, 1.47688], [1.501408, 10.006443, 4.43064], [1.501408, 10.006443, 7.3844], [1.501408, 10.006443, 10.33816], [4.375224, 1.144055, 0.0], [4.375224, 1.144055, 2.95376], [4.375224, 1.144055, 5.90752], [4.375224, 1.144055, 8.86128], [-1.46109, 10.853336, 2.95376], [-1.46109, 10.853336, 5.90752], [-1.46109, 10.853336, 8.86128], [-0.026263, 4.848927, 1.47688], [-0.026263, 4.848927, 4.43064], [-0.026263, 4.848927, 7.3844], [2.89422, 7.009311, 1.47688], [2.89422, 7.009311, 4.43064], [2.89422, 7.009311, 7.3844], [2.89422, 7.009311, 10.33816], [0.145768, 1.763473, 11.896537], [0.145768, 1.763473, 15.013292], [0.145768, 1.763473, 18.130047], [2.730091, 1.828496, 11.896537], [2.730091, 1.828496, 15.013292], [2.730091, 1.828496, 18.130047], [2.730091, 1.828496, -0.0], [0.08086, 5.777494, 11.896537], [0.08086, 5.777494, 15.013292], [0.08086, 5.777494, 18.130047], [2.831987, 6.11677, 11.896537], [2.831987, 6.11677, 15.013292], [2.831987, 6.11677, 18.130047], [2.831987, 6.11677, -0.0], [0.20731, 10.056605, 11.896537], [0.20731, 10.056605, 15.013292], [0.20731, 10.056605, 18.130047], [2.676841, 10.110533, 11.896537], [2.676841, 10.110533, 15.013292], [2.676841, 10.110533, 18.130047], [2.676841, 10.110533, -0.0], [4.335974, 0.114774, 10.33816], [4.335974, 0.114774, 13.454915], [4.335974, 0.114774, 16.57167], [4.335974, 0.114774, 19.688425], [1.464657, 3.661762, 13.454915], [1.464657, 3.661762, 16.57167], [1.464657, 3.661762, 19.688425], [4.296763, 3.858793, 10.33816], [4.296763, 3.858793, 13.454915], [4.296763, 3.858793, 16.57167], [4.296763, 3.858793, 19.688425], [-1.407776, 8.064167, 13.454915], [-1.407776, 8.064167, 16.57167], [-1.407776, 8.064167, 19.688425], [1.417323, 8.223108, 10.33816], [1.417323, 8.223108, 13.454915], [1.417323, 8.223108, 16.57167], [1.417323, 8.223108, 19.688425], [-1.449394, 11.843774, 13.454915], [-1.449394, 11.843774, 16.57167], [-1.449394, 11.843774, 19.688425], [2.943137, 3.968945, 11.896537], [2.943137, 3.968945, 15.013292], [2.943137, 3.968945, 18.130047], [-0.047449, 7.909539, 11.896537], [-0.047449, 7.909539, 15.013292], [-0.047449, 7.909539, 18.130047], [-0.047449, 7.909539, -0.0], [1.278497, 1.741991, 10.33816], [1.278497, 1.741991, 13.454915], [1.278497, 1.741991, 16.57167], [1.278497, 1.741991, 19.688425], [1.56791, 10.180794, 13.454915], [1.56791, 10.180794, 16.57167], [1.56791, 10.180794, 19.688425], [4.339036, 0.994394, 11.896537], [4.339036, 0.994394, 15.013292], [4.339036, 0.994394, 18.130047], [-1.466101, 10.881719, 11.896537], [-1.466101, 10.881719, 15.013292], [-1.466101, 10.881719, 18.130047], [-1.466101, 10.881719, -0.0], [0.01287, 4.787979, 10.33816], [0.01287, 4.787979, 13.454915], [0.01287, 4.787979, 16.57167], [0.01287, 4.787979, 19.688425], [2.881037, 7.112582, 13.454915], [2.881037, 7.112582, 16.57167], [2.881037, 7.112582, 19.688425]]}, "structure_after_relaxing_A": {"symbols": ["O", "O", "O", "O", "O", "O", "O", "O", "O", "O", "O", "O", "O", "O", "O", "O", "O", "O", "O", "O", "O", "O", "O", "O", "O", "O", "O", "O", "O", "O", "O", "O", "O", "O", "O", "O", "O", "O", "O", "O", "O", "O", "Al", "Al", "Al", "Al", "Al", "Al", "Al", "Al", "Al", "Al", "Ga", "Ga", "Ga", "Ga", "Ga", "Ga", "Ga", "Ga", "Ga", "Ga", "Ga", "Ga", "Ga", "Ga", "Ga", "Ga", "Ga", "Ga", "O", "O", "O", "O", "O", "O", "O", "O", "O", "O", "O", "O", "O", "O", "O", "O", "O", "O", "O", "O", "O", "O", "O", "O", "O", "O", "O", "O", "O", "O", "O", "O", "O", "O", "O", "O", "O", "O", "O", "O", "O", "O", "In", "In", "In", "In", "In", "In", "In", "Al", "Al", "Al", "Al", "Al", "Al", "Al", "Al", "Al", "Al", "Ga", "Ga", "Ga", "Ga", "Ga", "Ga", "Ga", "Ga", "Ga", "Ga", "Ga"], "cell": [[5.809, 0.0, 0.0], [-2.925066, 11.899769, 0.0], [0.0, 0.0, 21.246802]], "positions": [[0.222149, 1.887946, -0.068358], [0.221771, 1.96163, 2.934365], [0.21836, 1.962715, 5.90752], [0.231045, 1.897758, 8.885706], [2.752994, 2.097129, 2.958995], [2.754704, 2.111545, 5.90752], [2.75457, 2.07517, 8.845455], [0.051057, 5.773126, -0.054292], [0.030946, 5.919976, 2.929613], [0.033759, 5.935364, 5.90752], [0.054535, 5.964378, 8.871215], [2.802791, 5.876537, 2.974673], [2.833933, 5.91884, 5.90752], [2.818876, 5.890405, 8.874389], [0.176182, 10.002232, -0.116307], [0.096036, 9.798785, 2.943199], [0.085036, 9.783703, 5.90752], [0.09988, 9.817741, 8.859368], [2.739401, 10.001773, 2.943522], [2.744145, 9.946777, 5.90752], [2.729584, 10.004452, 8.893465], [4.319246, 0.09065, 1.435245], [4.305986, 0.058262, 4.43064], [4.308181, 0.071675, 7.40074], [1.584822, 3.823308, 1.456862], [1.589529, 3.864084, 4.43064], [1.584091, 3.856804, 7.381903], [1.540319, 3.774835, 10.256226], [4.109075, 3.985771, 1.497106], [4.138182, 4.002829, 4.43064], [4.143998, 4.009046, 7.3507], [-1.382892, 7.879929, 1.660381], [-1.268801, 7.844284, 4.43064], [-1.274383, 7.844004, 7.355905], [-1.33746, 7.925774, 10.161936], [1.338328, 8.024894, 1.591717], [1.271935, 7.977441, 4.43064], [1.277723, 7.982964, 7.371092], [1.516102, 0.027953, 1.455195], [1.518174, 0.041953, 4.43064], [1.520832, 0.027451, 7.387325], [1.505158, -0.009165, 10.383085], [2.93375, 3.983447, 0.031891], [2.945768, 4.021447, 2.975902], [2.953981, 4.054633, 5.90752], [2.948028, 4.00483, 8.794784], [-0.086309, 7.825902, 3.004122], [-0.094406, 7.811038, 5.90752], [-0.075001, 7.859763, 8.794479], [1.390391, 1.881685, 1.436712], [1.396392, 1.922382, 4.43064], [1.39414, 1.893044, 7.397788], [1.558865, 10.071792, 1.429856], [1.501408, 10.006443, 4.43064], [1.506523, 10.037511, 7.397215], [1.550192, 10.09435, 10.415565], [4.36329, 1.106436, -0.103127], [4.37917, 1.137278, 2.938004], [4.375224, 1.144055, 5.90752], [4.372286, 1.127927, 8.911544], [-1.444892, 10.857817, 2.946764], [-1.46109, 10.853336, 5.90752], [-1.452851, 10.852701, 8.876793], [-0.04023, 4.778572, 1.483381], [-0.026263, 4.848927, 4.43064], [-0.025197, 4.859541, 7.390763], [2.863412, 6.943895, 1.495275], [2.89422, 7.009311, 4.43064], [2.893956, 6.996608, 7.391085], [2.884914, 7.049712, 10.301724], [0.159559, 1.831081, 11.920026], [0.145768, 1.763473, 15.013292], [0.144502, 1.828593, 18.125294], [2.747401, 1.88602, 11.882175], [2.730091, 1.828496, 15.013292], [2.739758, 1.859831, 18.137835], [2.746462, 2.055089, -0.019715], [0.042503, 5.72561, 11.908899], [0.08086, 5.777494, 15.013292], [0.002625, 5.714526, 18.156902], [2.844774, 6.152028, 11.916509], [2.831987, 6.11677, 15.013292], [2.775969, 6.097536, 18.095737], [2.82131, 5.914712, -0.058001], [0.181618, 10.002519, 11.956251], [0.20731, 10.056605, 15.013292], [0.204031, 10.025951, 18.120756], [2.722196, 10.036118, 11.980569], [2.676841, 10.110533, 15.013292], [2.689393, 10.099499, 18.103582], [2.727656, 10.045054, -0.130899], [4.328586, 0.112289, 10.448936], [4.338774, 0.109373, 13.462205], [4.335974, 0.114774, 16.57167], [4.34077, 0.086898, 19.602375], [1.491168, 3.675407, 13.446505], [1.464657, 3.661762, 16.57167], [1.539295, 3.735639, 19.778794], [4.220141, 3.940465, 10.152208], [4.294315, 3.828383, 13.439834], [4.296763, 3.858793, 16.57167], [4.170804, 3.897522, 19.888585], [-1.398222, 8.056845, 13.443688], [-1.407776, 8.064167, 16.57167], [-1.456221, 7.988309, 19.677943], [1.328672, 8.059182, 10.228322], [1.390181, 8.205258, 13.443917], [1.417323, 8.223108, 16.57167], [1.39937, 8.162415, 19.684961], [-1.439461, 11.873896, 13.465731], [-1.449394, 11.843774, 16.57167], [-1.422094, 11.911755, 19.650709], [2.983104, 4.036725, 11.841203], [2.943137, 3.968945, 15.013292], [2.970261, 3.995405, 18.172911], [-0.09014, 7.845406, 11.841449], [-0.047449, 7.909539, 15.013292], [-0.061374, 7.855872, 18.141403], [-0.11737, 7.859679, 0.009889], [1.354956, 1.833397, 10.408252], [1.293409, 1.777644, 13.48011], [1.278497, 1.741991, 16.57167], [1.341478, 1.826493, 19.644531], [1.549353, 10.152095, 13.481506], [1.56791, 10.180794, 16.57167], [1.554993, 10.130339, 19.62408], [4.356343, 1.048112, 11.953768], [4.339036, 0.994394, 15.013292], [4.351448, 1.02255, 18.098307], [-1.459799, 10.894829, 11.926819], [-1.466101, 10.881719, 15.013292], [-1.456946, 10.875254, 18.128074], [-1.459809, 10.912244, -0.071585], [3.2e-05, 4.813504, 10.301924], [0.013872, 4.764627, 13.468736], [0.01287, 4.787979, 16.57167], [-0.028634, 4.711573, 19.720152], [2.874186, 7.132879, 13.470061], [2.881037, 7.112582, 16.57167], [2.840712, 7.012065, 19.698429]]}}, "run_times": ["r²SCAN relaxation of a strained layer in the DFT code (20 atoms): 41 s on 16 vCPUs (AMD EPYC).", "r²SCAN bands and permittivity of a strained layer in the DFT code (20 atoms): 255 s on 16 vCPUs (AMD EPYC).", "r²SCAN, HSE06, dielectric-dependent hybrid and spin–orbit levels of a strained layer in the DFT code (20 atoms): 111 s on 16 vCPUs (Intel Xeon).", "r²SCAN relaxation of a strained layer in the DFT code (20 atoms): 46 s on 16 vCPUs (AMD EPYC).", "r²SCAN bands and permittivity of a strained layer in the DFT code (20 atoms): 107 s on 16 vCPUs (AMD EPYC).", "r²SCAN, HSE06, dielectric-dependent hybrid and spin–orbit levels of a strained layer in the DFT code (20 atoms): 70 s on 16 vCPUs (AMD EPYC).", "r²SCAN relaxation of the superlattice (140 atoms): 102 s on 16 vCPUs (AMD EPYC)."]}